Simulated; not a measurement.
{"formula": "AgPtO3", "space_group": "R-3", "property": "relaxed structure and formation energy", "method": {"name": "r²SCAN", "program": "our DFT code", "known_error": "On oxides and halides in our tests, it missed measured formation enthalpies by 0.07 eV per atom and volumes by 1% on average. Its competing phases and elements may have used any of our builds. Put on one zero, their energies agreed within 0.13 meV per atom in nine of ten, but about one magnetic run in fifty ended in another state."}, "notes": ["A learned potential took the relaxation's first steps, and DFT finished it. No distortion of lower symmetry was looked for, except any that an order of spins or orbitals brings, so the crystal may be unstable against one.", "The values with spin–orbit coupling rest on a further run, with no atom moved. All the others leave it out. In our tests on six compounds, our DFT code and VASP differed by 0.01 eV per atom on average in the coupling's effect on the formation energy.", "The hull is built from a list of measured and predicted phases of these elements, in the same method. Most of those were relaxed by a learned potential and then loosely by DFT, which in a few left the potential's cell as it was.", "In our tests the cohesive energies of 22 transition metals missed by 0.4 eV per atom on average, and a compound carries its elements' errors in proportion.", "The states at the Fermi level are averaged over about 0.1 eV.", "The formation energy is relative to fcc Ag, fcc Pt and O₂ molecules."], "values": {"formation_energy_eV_per_atom": -0.399, "energy_above_hull_meV_per_atom": 64, "cohesive_energy_eV_per_atom": 3.81, "band_gap_eV": 0.0, "states_at_fermi_level_per_eV_per_atom": 0.51, "unenhanced_sommerfeld_coefficient_mJ_per_K2_per_mol_of_atoms": 1.19, "density_g_per_cm3": 9.22, "volume_Å3_per_atom": 12.64, "magnetic_order": "none", "formation_energy_with_spin_orbit_eV_per_atom": -0.422, "band_gap_with_spin_orbit_eV": 0.0, "states_at_fermi_level_with_spin_orbit_per_eV_per_atom": 0.44, "dimensions_of_bonding": 3, "is_polar": false, "nearest_neighbours_Å": {"Pt–O": 1.99, "Ag–O": 2.24}, "neighbours": {"Ag": "6 O (3 at 2.24 and 3 at 2.56 Å) [AgO₆ octahedron, uneven bonds, angles 67 to 100°]", "Pt": "6 O (3 at 1.99 and 3 at 2.00 Å) [PtO₆ octahedron, angles 80 to 96°]", "O": "2 Pt at 1.99 and 2.00 Å (100° apart) and 2 Ag at 2.24 and 2.56 Å"}, "shortest_distances_of_other_pairs_Å": {"Pt–Pt": 3.06, "Ag–Pt": 3.12, "Ag–Ag": 3.2}, "lowest_mixture_of_other_formulas": [{"formula": "Ag2Pt2O7", "space_group": "Fd-3m", "share_of_atoms": 0.44, "formation_energy_eV_per_atom": -0.411, "structure_is_from": "Alexandria"}, {"formula": "AgPt3O6", "space_group": "Cmmm", "share_of_atoms": 0.4, "formation_energy_eV_per_atom": -0.58, "structure_is_from": "Alexandria"}, {"formula": "AgO", "space_group": "P2_1/c", "share_of_atoms": 0.16, "formation_energy_eV_per_atom": -0.156, "structure_is_from": "the Materials Project"}], "energy_above_that_mixture_meV_per_atom": 39}, "structure": {"cell": {"a": 5.294, "c": 15.619}, "sites": [["Ag", "6c", 0, 0, 0.1365], ["Pt", "6c", 0, 0, 0.3364], ["O", "18f", 0.0091, 0.3793, 0.9296]], "relaxed_in": "r²SCAN", "before_relaxation": {"source": "a calculated one, made by putting other elements into a structure from the Materials Project or the Crystallography Open Database and relaxing it with the learned potential PET-OMat", "space_group": "R-3", "cell": {"a": 5.365, "c": 15.832}, "sites": [["Ag", "6c", 0, 0, 0.1336], ["Pt", "6c", 0, 0, 0.337], ["O", "18f", 0.0092, 0.3788, 0.9299]]}}, "notes_on_the_results": {"notes": ["Through its 6 O, Ag shares a face with 1 Pt, edges with 3 Ag, and corners with 9 Pt. Through its 6 O, Pt shares a face with 1 Ag, edges with 3 Pt, and corners with 9 Ag.", "The crystal lies 64 meV per atom above another structure of this formula, one from our own calculations in space group Cmmm. That structure has a formation energy of −0.463 eV per atom and 12.1 Å³ per atom, and is listed with 10 atoms in its primitive cell. On its own mesh of k-points, that structure's gap is zero in r²SCAN (a full calculation may find another magnetic order, and a gap that differs by about 1 eV).", "No lower state came from starting with parallel or opposed spins."]}, "run_times": {"relaxation_and_ground_state": ["The learned potential PET-MAD, first guess at the structure, which DFT may not use (10 atoms): 18 s on 4 vCPUs (Intel Xeon).", "Our DFT code, r²SCAN single point, 12 runs: from 6 s (10 atoms, 81 k-points, spin-polarised) to 27 s (10 atoms, 196 k-points, spin-polarised, light settings) on 4 vCPUs, summing to 2.3 min.", "Our DFT code, r²SCAN single point, 5 runs (spin-polarised, light settings): from 5 s (10 atoms, 196 k-points) to 18 s (20 atoms, 100 k-points) on 16 vCPUs, summing to 55 s.", "Our DFT code, r²SCAN relaxation (10 atoms, 7×7×7 k-mesh, 6 steps): 12 s on 16 vCPUs (AMD EPYC).", "Our DFT code, r²SCAN single point with band energies (10 atoms, 432 k-points, bands at 350 k-points): 26 s on 4 vCPUs (Intel Xeon 6975P-C).", "Our DFT code, r²SCAN single point with density of states (10 atoms, 196 k-points, 1,568-point k-mesh for the density of states): 15 s on 4 vCPUs (Intel Xeon 6975P-C).", "Our DFT code, r²SCAN+SOC single point with density of states (10 atoms, 196 k-points, 1,568-point k-mesh for the density of states): 35 s on 16 vCPUs (Intel Xeon).", "Together these used 40 vCPU-minutes."]}}